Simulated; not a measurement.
{"formula": "Mn5Sn(PO4)6", "space_group": "P1", "property": "band gap", "method": {"name": "HSE06, without phonons or spin–orbit coupling, but for the values that name the coupling", "program": "dft", "known_error": "In our tests on 44 magnetic insulators of 3d metals, HSE06 missed the measured gap, mostly an edge of absorption, by 0.7 eV on average, and was usually too wide."}, "notes": ["The least direct gap is taken within one spin.", "That is with the moments along c, and is only an estimate, since a magnet's band edges may be other states in the two methods.", "Coordinates of k are in the reciprocal axes of the conventional cell.", "The remaining notes are on the crystal's structure and ground state.", "r²SCAN+U can choose the wrong magnetic order, or give one to a crystal that really has none.", "With a U, an order of the d orbitals can distort a crystal far more than it really does."], "caution": "The crystal's structure or ground state is in some doubt; see the notes after the results.", "values": {"band_gap_eV": 1.95, "gap_type": "between opposite spins", "valence_top_at": "zone-boundary point k = (0, 0.5, 0.5)", "conduction_bottom_at": "zone-boundary point k = (0.5, 0.5, 0)", "least_direct_gap_eV": 2.31, "least_direct_gap_at": "zone-boundary point k = (0.5, 0.5, 0)", "band_gap_with_spin_orbit_eV": 1.95, "sizes_of_the_largest_moments_within_atomic_spheres_μB": {"Mn": 4.29}}, "structure": {"cell": {"a": 8.506, "b": 8.508, "c": 8.564, "alpha": 61.09, "beta": 60.25, "gamma": 60.05}, "sites": [["Mn", "1a", 0, 0, 0], ["Mn", "1a", 0.1367, 0.5736, 0.1392], ["Mn", "1a", 0.2854, 0.1375, 0.2853], ["Mn", "1a", 0.4891, 0.5041, 0.4982], ["Mn", "1a", 0.6387, 0.0837, 0.6319], ["Sn", "1a", 0.7823, 0.6393, 0.7855], ["P", "1a", 0.1011, 0.8254, 0.6783], ["P", "1a", 0.1887, 0.3184, 0.5901], ["P", "1a", 0.3871, 0.8255, 0.0981], ["P", "1a", 0.5993, 0.3037, 0.9029], ["P", "1a", 0.6739, 0.8138, 0.3949], ["P", "1a", 0.8942, 0.3163, 0.1878], ["O", "1a", 0.0262, 0.5073, 0.6133], ["O", "1a", 0.0637, 0.3254, 0.2052], ["O", "1a", 0.0855, 0.8138, 0.8706], ["O", "1a", 0.1413, 0.0029, 0.5155], ["O", "1a", 0.1556, 0.1445, 0.7494], ["O", "1a", 0.2062, 0.3259, 0.3965], ["O", "1a", 0.2188, 0.815, 0.0813], ["O", "1a", 0.2477, 0.6377, 0.6462], ["O", "1a", 0.3278, 0.0082, 0.1378], ["O", "1a", 0.383, 0.3171, 0.5645], ["O", "1a", 0.4015, 0.3203, 0.0693], ["O", "1a", 0.4553, 0.6434, 0.2418], ["O", "1a", 0.5178, 0.0002, 0.3301], ["O", "1a", 0.5476, 0.8465, 0.899], ["O", "1a", 0.5818, 0.2871, 0.7439], ["O", "1a", 0.6195, 0.6384, 0.4772], ["O", "1a", 0.6221, 0.4933, 0.8497], ["O", "1a", 0.6909, 0.8399, 0.5541], ["O", "1a", 0.729, 0.3158, 0.3784], ["O", "1a", 0.7619, 0.1311, 0.9626], ["O", "1a", 0.849, 0.4984, 0.0243], ["O", "1a", 0.8685, 0.7839, 0.2372], ["O", "1a", 0.9001, 0.8455, 0.6961], ["O", "1a", 0.9447, 0.1353, 0.1551]], "relaxed_in": "r²SCAN+U (U = 1.7 eV on Mn)", "starting_structure": "a calculated one from the Materials Project"}, "ground_state": {"method": "r²SCAN+U", "program": "dft", "energy_above_hull_meV_per_atom": 42, "band_gap_eV": 0.68, "band_gap_with_spin_orbit_eV": 0.68, "magnetic_order": "ferrimagnetic"}, "notes_on_the_results": {"notes": ["The valence top is in the minority spin, and the conduction bottom in the other.", "Spin–orbit coupling doesn't change the gap in r²SCAN+U on this structure, and so is taken not to change HSE06's.", "The remaining notes are on the crystal's structure and ground state.", "The crystal's relaxation began in space group R3 with 36 atoms in the primitive cell, and didn't keep that symmetry."]}, "run_times": {"this_property": ["HSE06 single point with band energies (36 atoms, 3×3×3 k-mesh, bands at 7 k-points, spin-polarised): 1.7 min on 32 vCPUs (AMD EPYC)."]}}